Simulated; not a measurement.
{"formula": "C8H18S2Te", "space_group": "C2/c", "property": "Bader charges", "method": {"name": "r²SCAN+rVV10, with Bader's analysis of the density", "program": "our DFT code", "known_error": "In our tests on over 100 crystals, our DFT code's and VASP's mean charges of an element differed by 0.01 e in the median, and by about 0.3 e at most, in perchlorates, where our DFT code's match a calculation with all the electrons."}, "notes": ["A Bader charge is not an oxidation state: in a salt it's usually smaller, and in an alloy it also counts how the atoms share the space.", "Our own script averages the atoms' charges, and gives any maximum of the density on a bond between two like atoms of a non-metal or metalloid to those atoms.", "The values leave out spin–orbit coupling.", "The remaining notes are on the crystal's structure and ground state.", "In a crystal of molecules, the gap in r²SCAN+rVV10 was typically 35 to 45% narrower than by G₀W₀ in our tests."], "values": {"mean_charges_e": {"C": -0.01, "H": 0.02, "Te": 0.57, "S": -0.38}, "mean_basin_volumes_Å3": {"C": 8.8, "H": 7.0, "Te": 34.6, "S": 28.4}}, "structure": {"cell": {"a": 15.716, "b": 9.98, "c": 8.883, "beta": 123.76}, "sites": [["C", "8f", 0.1247, 0.1559, 0.4872], ["C", "8f", 0.1312, 0.2368, 0.6391], ["C", "8f", 0.1599, 0.1467, 0.7987], ["C", "8f", 0.2063, 0.3518, 0.6961], ["H", "8f", 0.0705, 0.073, 0.4444], ["H", "8f", 0.1023, 0.2184, 0.3696], ["H", "8f", 0.1092, 0.06, 0.7552], ["H", "8f", 0.1559, 0.2002, 0.9015], ["H", "8f", 0.2001, 0.1135, 0.5372], ["H", "8f", 0.1871, 0.4132, 0.5798], ["H", "8f", 0.2066, 0.4155, 0.7963], ["H", "8f", 0.2385, 0.1112, 0.8606], ["H", "8f", 0.2163, 0.1879, 0.2427], ["Te", "4e", 0, 0.55, 0.25], ["S", "8f", 0.0024, 0.2999, 0.9644]], "relaxed_in": "r²SCAN+rVV10", "starting_structure": "a measured one from the Crystallography Open Database"}, "ground_state": {"method": "r²SCAN+rVV10", "program": "our DFT code", "energy_above_hull_meV_per_atom": 34, "magnetic_order": "none"}, "notes_on_the_results": {"notes": ["The remaining notes are on the crystal's structure and ground state.", "Its volume ends 6% smaller than in the measured structure from which it began. The calculation leaves out thermal and zero-point expansion."]}, "run_times": {"this_property": ["Our DFT code, r²SCAN+rVV10 single point with Bader charges (58 atoms, 72 k-points): 19 s on 16 vCPUs (AMD EPYC)."]}}